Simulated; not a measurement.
{"formula": "PbBrCl", "space_group": "R-3m", "property": "Bader charges", "method": {"name": "r²SCAN+rVV10, with Bader's analysis of the density", "program": "our DFT code", "known_error": "In our tests on over 100 crystals, our DFT code's and VASP's mean charges of an element differed by 0.01 e in the median, and by about 0.3 e at most, in perchlorates, where our DFT code's match a calculation with all the electrons."}, "notes": ["Sites are numbered by element in the order of the structure's list, and are given only where an element's atoms differ by 0.05 e or more.", "A Bader charge is not an oxidation state: in a salt it's usually smaller, and in an alloy it also counts how the atoms share the space.", "Our own script averages the atoms' charges, and gives any maximum of the density on a bond between two like atoms of a non-metal or metalloid to those atoms.", "The values leave out spin–orbit coupling.", "The remaining notes are on the crystal's structure and ground state.", "Without spin–orbit coupling, the gap in r²SCAN+rVV10 of a halide of Tl or Pb is typically about 10% too narrow.", "With spin–orbit coupling a gap in r²SCAN+rVV10 is usually too narrow, so it needn't be nearer the real one than the gap without."], "caution": "The crystal's structure or ground state is in some doubt; see the notes after the results.", "values": {"mean_charges_e": {"Pb": 1.27, "Br": -0.59, "Cl": -0.67}, "charges_of_unlike_sites_e": {"Pb1": 1.34, "Pb2": 1.19}, "mean_basin_volumes_Å3": {"Pb": 25.1, "Br": 39.1, "Cl": 33.1}}, "structure": {"cell": {"a": 4.395, "c": 35.242}, "sites": [["Pb", "3a", 0, 0, 0], ["Pb", "3b", 0, 0, 0.5], ["Br", "6c", 0, 0, 0.214], ["Cl", "6c", 0, 0, 0.3741]], "relaxed_in": "r²SCAN+rVV10", "starting_structure": "a calculated one from the Open Quantum Materials Database"}, "ground_state": {"method": "r²SCAN+rVV10", "program": "our DFT code", "energy_above_hull_meV_per_atom": 86, "magnetic_order": "none"}, "notes_on_the_results": {"notes": ["The remaining notes are on the crystal's structure and ground state.", "The crystal lies 86 meV per atom above another structure of this formula, one from the Materials Project in space group Pnma."]}, "run_times": {"this_property": ["Our DFT code, r²SCAN+rVV10 single point with Bader charges (6 atoms, 242 k-points): 19 s on 4 vCPUs (Intel Xeon)."]}}